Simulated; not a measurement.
{"formula": "C10H6Cl4CuI2N2", "space_group": "C2/m", "property": "magnetic ground state among collinear orders", "method": {"name": "r²SCAN+rVV10", "program": "dft", "known_error": "On insulators without a U in our tests, it told rightly whether a magnet has a net moment or is an antiferromagnet in 124 of 135, missed measured ordered moments by 0.4 μB on average, and gave an order to 9 of 22 that really have none. Its competing phases and elements may have used any of our builds. Put on one zero, their energies agreed within 0.13 meV per atom in nine of ten, but about one magnetic run in fifty ended in another state."}, "notes": ["The moments are spins alone, and a site's is that within a sphere whose radius is about 0.4 of its atom's shortest bond.", "A label such as Cl1 counts that element's sites, in the structure's order.", "The values with spin–orbit coupling rest on a further run, with no atom moved and the spins started along c. All the others leave it out.", "r²SCAN binds monovalent Cu in halides too weakly against divalent Cu and the metal, by 0.3 to 0.5 eV for each Cu atom in our tests against measurement. So it makes the real CuCl, CuBr and CuI unstable, and halides with less Cu too stable.", "Without a U, the gap in r²SCAN+rVV10 of a compound with moments on an open d shell can be several times too narrow."], "caution": "Some of these results are doubtful; see the notes after them.", "values": {"magnetic_order": "antiferromagnetic", "kind_of_order_is_decided_in_this_method": true, "net_moment_μB_per_formula_unit": 0.0, "site_moments_μB": {"Cu": [0.61, -0.61], "N": [0.05, -0.05], "Cl1": [0.09, -0.09], "Cl2": [0.09, -0.09]}, "with_spin_orbit": {"sizes_of_spin_moments_μB": {"Cu": 0.61}}, "without_it_on_the_same_k_points": {"sizes_of_spin_moments_μB": {"Cu": 0.61}}, "list_of_orders": [{"order": "the ground state's order (spins opposed in all of the Cu–Cu pairs at 3.60 Å, all at 6.95 Å and all at 8.45 Å)", "energy_meV_per_magnetic_atom": -1.2}, {"order": "spins opposed in all of the Cu–Cu pairs at 3.60 Å, all at 6.95 Å and half at 8.45 Å", "energy_meV_per_magnetic_atom": -1.2}, {"order": "spins opposed in all of the Cu–Cu pairs at 3.60 Å, all at 6.95 Å and none at 8.45 Å", "energy_meV_per_magnetic_atom": -1.1}, {"order": "spins opposed in all of the Cu–Cu pairs at 3.60 Å, none at 6.95 Å and none at 8.45 Å", "energy_meV_per_magnetic_atom": -0.7}, {"order": "parallel spins", "energy_meV_per_magnetic_atom": 0}]}, "structure": {"cell": {"a": 15.373, "b": 14.561, "c": 8.019, "beta": 119.75}, "sites": [["Cu", "4i", 0.1165, 0, 0.2235], ["C", "8j", 0.1227, 0.182, 0.3916], ["C", "8j", 0.1254, 0.19, 0.1074], ["C", "8j", 0.126, 0.2769, 0.41], ["C", "8j", 0.1314, 0.2849, 0.1182], ["C", "8j", 0.1305, 0.3294, 0.2709], ["N", "8j", 0.1204, 0.139, 0.2423], ["H", "8j", 0.1237, 0.1521, -0.0102], ["H", "8j", 0.127, 0.3084, 0.533], ["H", "8j", 0.1353, 0.4034, 0.2853], ["I", "8j", 0.1486, 0.3611, 0.9155], ["Cl", "4i", 0.0502, 0, 0.8501], ["Cl", "4i", 0.2875, 0, 0.3508], ["Cl", "8j", 0.1249, 0.1158, 0.5701]], "relaxed_in": "r²SCAN+rVV10", "starting_structure": "a measured one from the Crystallography Open Database"}, "ground_state": {"method": "r²SCAN+rVV10", "program": "dft", "energy_above_hull_meV_per_atom": 292}, "notes_on_the_results": {"notes": ["By their coarse meshes of k-points, the list's energies can be several meV off.", "Some of its opposed spins lie within one molecule or ion, so they may only be paired there, with no long-range order.", "Spins are opposed in all of the Cu–Cu pairs at 3.60 Å. The spins form alternating (001) layers, 3.1 to 3.9 Å apart.", "This is the lowest state found from 13 collinear starts. The list's distances and energies, per Cu, are from rougher runs with fewer k-points, on the structure relaxed from parallel spins. With the full k-points, and relaxed only where that promised a gain, this state lies 1.3 meV per Cu below parallel spins. Relaxing this order promised next to no gain, so its structure is the one to which the parallel start relaxed. The list leaves out further states, from −0.6 up."]}}